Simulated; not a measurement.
{"formula": "K2PdBr4", "space_group": "P4/mmm", "property": "infrared spectrum", "method": {"name": "r²SCAN+rVV10, from the harmonic vibrations at Γ and the Born charges, with the response to a field in r²SCAN", "program": "dft", "known_error": "In our tests of r²SCAN on 200 measured infrared and Raman lines of 41 crystals, half of the frequencies were within 1.6% and nine in ten within 7%, soft ones worst, but no intensity was compared with a measurement."}, "notes": ["Only a few kinds of bond are examined in naming a mode's motion, so it may also stretch others.", "The lines are at their harmonic, transverse frequencies. Stability away from Γ wasn't calculated. Intensities are areas, averaged over directions and for a mole of the formula as it's written. A relative one has the largest as 100, and is null where symmetry forbids the line. Brackets give the direction of the field that is absorbed. Only the main shares of the kinetic energy are given.", "The remaining notes are on the crystal's structure and ground state.", "In our tests on compounds of Rh, Ir, Pd, Pt or Au with oxygen or a halogen, the gap in r²SCAN+rVV10 was typically 30 to 50% narrower than HSE06's, which may itself be too wide."], "caution": "Some of these results are doubtful; see the notes after them.", "values": {"infrared_active_lines": 6, "strongest_line_cm-1": 84, "its_intensity_km_per_mol": 90.0, "total_intensity_km_per_mol": 337, "highest_polar_longitudinal_frequency_cm-1": 255, "lines": [{"frequency_cm-1": 54, "symmetry": "Eg", "relative_intensity": null, "raman_active": true, "kinetic_energy": "Br 100%", "motion": "turns PdBr₄ groups"}, {"frequency_cm-1": 65, "symmetry": "A2g", "relative_intensity": null, "raman_active": false, "kinetic_energy": "Br 100%", "motion": "turns PdBr₄ groups"}, {"frequency_cm-1": 68, "symmetry": "B1u", "relative_intensity": null, "raman_active": false, "kinetic_energy": "Br 100%", "motion": "bends PdBr₄ groups"}, {"frequency_cm-1": 84, "symmetry": "Eu (⊥ c)", "relative_intensity": 100, "raman_active": false, "kinetic_energy": "K 54%, Br 34%"}, {"frequency_cm-1": 98, "symmetry": "A2u (∥ c)", "relative_intensity": 20, "raman_active": false, "kinetic_energy": "Pd 65%, K 31%", "motion": "bends PdBr₄ groups"}, {"frequency_cm-1": 109, "symmetry": "B2u", "relative_intensity": null, "raman_active": false, "kinetic_energy": "K 100%"}, {"frequency_cm-1": 111, "symmetry": "Eu (⊥ c)", "relative_intensity": 36, "raman_active": false, "kinetic_energy": "K 97%"}, {"frequency_cm-1": 128, "symmetry": "B1g", "relative_intensity": null, "raman_active": true, "kinetic_energy": "Br 100%", "motion": "bends PdBr₄ groups"}, {"frequency_cm-1": 130, "symmetry": "A2u (∥ c)", "relative_intensity": 87, "raman_active": false, "kinetic_energy": "K 53%, Br 33%"}, {"frequency_cm-1": 136, "symmetry": "Eu (⊥ c)", "relative_intensity": 58, "raman_active": false, "kinetic_energy": "Br 66%, K 33%", "motion": "bends PdBr₄ groups"}, {"frequency_cm-1": 163, "symmetry": "B2g", "relative_intensity": null, "raman_active": true, "kinetic_energy": "Br 100%", "motion": "stretches Pd–Br antisymmetrically"}, {"frequency_cm-1": 187, "symmetry": "A1g", "relative_intensity": null, "raman_active": true, "kinetic_energy": "Br 100%", "motion": "stretches Pd–Br symmetrically"}, {"frequency_cm-1": 250, "symmetry": "Eu (⊥ c)", "relative_intensity": 73, "raman_active": false, "kinetic_energy": "Pd 65%, Br 34%", "motion": "stretches Pd–Br antisymmetrically"}]}, "structure": {"cell": {"a": 7.362, "c": 4.205}, "sites": [["K", "2e", 0, 0.5, 0.5], ["Pd", "1a", 0, 0, 0], ["Br", "4j", 0.2358, 0.2358, 0]], "relaxed_in": "r²SCAN+rVV10", "starting_structure": "a measured one from the Crystallography Open Database"}, "measured": ["The measured highest infrared-active phonon that isn't an LO mode is 254 cm⁻¹, by far-infrared spectroscopy (Adams and Morris, Nature, 1965).", "A measured frequency includes anharmonicity, which a harmonic one leaves out, and a mode that the measurement doesn't see can lie higher."], "ground_state": {"method": "r²SCAN+rVV10", "program": "dft", "energy_above_hull_meV_per_atom": 0, "magnetic_order": "none"}, "notes_on_the_results": {"notes": ["By symmetry, the optical modes are A1g + B1g + B2g + Eg, seen in Raman spectra alone; 2A2u + 4Eu, seen in infrared spectra alone; and A2g + B1u + B2u, seen in neither.", "The second strongest line, at 130 cm⁻¹, is 87% as strong as the strongest, so a small error could make them change places.", "The Born charges, as means over directions and each element's atoms, are 1.16 for K, 0.63 for Pd and −0.74 for Br. A line's dipole needn't follow from the mean Born charges, since their principal values run from 0.61 to 1.60 for K, from −0.05 to 0.97 for Pd and from −1.18 to −0.42 for Br."]}, "run_times": {"this_property": ["r²SCAN+rVV10 finite-difference Γ-point phonons with their ground state (7 atoms, 90 k-points): 21 s on 16 vCPUs (AMD EPYC).", "r²SCAN DFPT permittivity and Born charges with their ground state (7 atoms, 90 k-points, further k-points of its own for the field's response): 12 s on 16 vCPUs (AMD EPYC).", "Together these used 8.8 vCPU-minutes."]}}